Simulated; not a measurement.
{"molecule": "GeH3Me", "what": "The cross section and rate for the ionisation of methylgermane by electrons, with its polarisability, in the gas", "formula": "CH6Ge", "ligands": {"Me": "methyl"}, "about": "Each species is calculated as one molecule in vacuum, in its lowest form found. Molecules are chosen to fill series, and some have never been made.", "series": ["The ions of MH3Me, in the gas", "The ions of GeMeX3, in the gas", "The ions of GeH3X, in the gas", "The ions of GeHₙMe, in the gas", "The ions of GeH₄₋ₙMeₙ, in the gas"], "method": {"structure": "The lowest form found of the neutral, a singlet, from starts that the learned potential OrbMol-v2 proposed. It was relaxed in ωB97X-D3(BJ), in PySCF.", "cross_section": "The binary-encounter-Bethe (BEB) model of Kim and Rudd (Phys. Rev. A 50, 3954), a formula with no fitted constant, on the binding and kinetic energies of Hartree–Fock orbitals from PySCF 2.15.1. Those are in def2-TZVP. The level with the largest share (97%) of the orbital that ωB97X-D3(BJ)'s ion lacks is moved to ωB97M-V's vertical ionisation energy, as is any that lies above that, and the others keep Hartree–Fock's energies, which are often too deep. The rates depend strongly on those levels, so they're rougher than the peak. It's the total over all the ions that a collision gives, but leaves out excitation followed by autoionisation. Orbitals of like energies are listed together. Atoms beyond Ne have that basis uncontracted, and SBKJC core potentials, after Huo and Kim (Chem. Phys. Lett. 319, 576). Ionisation from those cores is left out.", "on_G₀W₀'s_levels": "The same sum, on ωB97X-D3(BJ)'s orbitals in that basis, with their binding energies from PySCF's G₀W₀ (density-fitted, by analytic continuation), and with no level moved. Each estimates a band of the photoelectron spectrum, without spin–orbit coupling, though beyond about 20 eV a real band often breaks up into satellites. Levels that DFT puts deeper than 40 eV only keep DFT's energies, and are marked so. A level's make-up is Löwdin's, in the free atoms' orbitals.", "dipole_and_polarisability": "ωB97M-V without its VV10 term, in PySCF, with all electrons in x2c-TZVPPall and diffuse functions. The polarisability is the electronic part alone, from the dipole in small static fields."}, "checks_against_measurements": ["On 13 measured peak cross sections of main-group molecules (etchants, CO2 and halides of Si, Ga, Ge and Sn), BEB on Hartree–Fock's levels is off by a mean of 1.54 Å² (20.6%), and it misses the limits that were set beforehand (20% in values, 50% in their differences, and 85% of those with the right sign). Its mean signed error is -9.8%, and its largest is 3.71 Å². Its differences between related molecules are 38% off, and 10 of the 11 that are clearly not zero have the right sign. On those 13, BEB on G₀W₀'s levels is off by 22.7%, and misses the limits too. On 7 more (alcohols, oxides of nitrogen and C2H2), which are too few to judge, the two are off by 12.5% and 20.6%, or 16.1% and 19.5% with a rough value for SiMe4.", "The rates, and the cross sections away from the peak, aren't checked.", "On 240 measured photoelectron bands up to 20 eV, of 50 small closed-shell molecules with no metal (matched in order), G₀W₀ is off by a mean of 0.24 eV (1.6%) and at most 1.0 eV, which passes the limit of 3% that was set beforehand. On 58 measured first bands of closed shells, many with heavy atoms, G₀W₀ is off by a mean of 0.15 eV (1.3%) and at most 0.5 eV, which passes the limit of 3% that was set beforehand. Radicals' aren't checked.", "On 16 measured polarisabilities (of hydrides, halides, three metallocenes and OsO4), ωB97M-V is off by a mean of 0.31 Å³ (3.6%), which passes the limit of 6% that was set beforehand, as do its trends. It had no case like this one, so this counts as unchecked."], "vertical_ionisation_energy_eV": {"ωB97M-V": 11.25, "PBE0-D3(BJ)": 11.14, "r²SCAN-D4": 11.06, "B2GP-PLYP-D3(BJ)": 11.24, "CCSD(T)": 11.33}, "Hartree–Fock_orbitals_[binding_eV,kinetic_eV,electrons]": [[11.9, 23.2, 2, "moved to the ionisation energy"], [12.4, 15.1, 4], [15.3, 24.3, 4], [19.5, 11.9, 2], [25.7, 30.8, 2], [305.2, 435.9, 2]], "BEB_cross_section_Å²": {"12 eV": 0.0873, "15 eV": 1.02, "20 eV": 2.93, "30 eV": 5.56, "50 eV": 7.36, "70 eV": 7.55, "100 eV": 7.12, "200 eV": 5.38, "500 eV": 3.03, "1000 eV": 1.8}, "its_peak": {"eV": 65, "Å²": 7.57}, "BEB_rate_coefficient_for_Maxwellian_electrons_m³_per_s": {"kT = 2 eV": {"value": 1.4e-16, "with_the_methods'_highest_and_lowest_ionisation_energies": [1.3e-16, 1.4e-16]}, "kT = 3 eV": {"value": 1.4e-15, "with_the_methods'_highest_and_lowest_ionisation_energies": [1.3e-15, 1.4e-15]}, "kT = 5 eV": {"value": 1e-14, "with_the_methods'_highest_and_lowest_ionisation_energies": [9.9e-15, 1e-14]}, "kT = 10 eV": {"value": 5.4e-14, "with_the_methods'_highest_and_lowest_ionisation_energies": [5.4e-14, 5.5e-14]}}, "on_G₀W₀'s_levels": {"G₀W₀_levels_[binding_eV,kinetic_eV,electrons,make-up]": [[11.5, 23.6, 2, "52% C 2p, 26% Ge 4p"], [12.0, 15.6, 4, "60% H 1s, 34% Ge 4p"], [14.6, 24.4, 4, "55% C 2p, 36% H 1s"], [18.1, 12.8, 2, "43% Ge 4s, 39% H 1s"], [22.8, 30.8, 2, "49% C 2s, 37% H 1s"], [279.3, 435.5, 2, "99% C 1s", "DFT's"]], "BEB_cross_section_Å²": {"12 eV": 0.0573, "15 eV": 1.14, "20 eV": 3.24, "30 eV": 6.02, "50 eV": 7.85, "70 eV": 8.01, "100 eV": 7.53, "200 eV": 5.66, "500 eV": 3.17, "1000 eV": 1.89}, "its_peak": {"eV": 64, "Å²": 8.04}, "BEB_rate_coefficient_for_Maxwellian_electrons_m³_per_s": {"kT = 2 eV": 1.5e-16, "kT = 3 eV": 1.5e-15, "kT = 5 eV": 1.1e-14, "kT = 10 eV": 5.9e-14}, "agreement": "Its first level, at 11.48 eV, is 2% above ωB97M-V's vertical ionisation energy without its spin–orbit shift. Its peak is 6% above that on Hartree–Fock's levels, and its rate at kT = 3 eV is 10% above theirs."}, "in_ωB97M-V": {"dipole_moment_D": 0.69, "mean_polarisability_Å³": 7.01}, "atoms_in_ωB97X-D3(BJ)_Å": "Ge 0.000 0.000 0.000; H -1.315 -0.690 -0.394; H 0.529 -0.653 1.286; H 1.026 -0.229 -1.121; C -0.289 1.911 0.276; H -1.019 2.073 1.070; H 0.645 2.399 0.557; H -0.661 2.374 -0.639", "run_times": ["ωB97X-D3(BJ) relaxations of a neutral species, with its vibrations, and its single points in four functionals and with spin–orbit coupling, and its ions at that structure, its Hartree–Fock orbitals and its dipole in small fields, in PySCF (8 atoms): 136 s on 4 vCPUs (AMD EPYC).", "ωB97X-D3(BJ) single points of a neutral and its cation, with the neutral's Hartree–Fock orbitals and G0W0 levels, in PySCF (8 atoms): 22 s on 4 vCPUs (Intel Xeon)."]}